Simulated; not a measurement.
{"material": "amorphous Al₅₃B₂₆Na₁₂Si₉ oxide", "nominal_atomic_percent": {"Al": 21.86, "B": 10.72, "Na": 4.95, "O": 58.76, "Si": 3.71}, "how_its_cells_were_made": "The learned potential PET-MAD-S 1.6 cooled 6 melts of about 100 atoms (starting temperature 3400 to 4000 K) at 92 to 110 K/ps, with its pressure corrected to DFT's, to 45% of their starting temperature, and then to 300 K in a few ps. VASP, in r²SCAN+rVV10 without spin, then relaxed each glass's atoms and volume at 0 K. Springs kept the hot anions from pairing. So fast a quench leaves more disorder than a real glass has, and the composition may really crystallise or unmix.", "cell": "Number 6 of 6. One cell's values scatter about the glass's.", "atoms_in_the_cell": {"Al": 22, "B": 11, "Na": 5, "O": 58, "Si": 3}, "structure": {"method": "A learned potential's quench, last relaxed in r²SCAN+rVV10 by our DFT code.", "cubic_cell_side_angstrom": 10.421, "positions_angstrom": {"Al": [[2.33, 10.17, 6.17], [2.75, 3.89, 8.75], [1.97, 2.43, 5.88], [1.5, 2.93, 1.15], [9.09, 6.93, 3.17], [6.6, 8.05, 2.85], [4.59, 1.94, 7.48], [1.28, 5.35, 6.71], [1.07, 5.99, 1.39], [6.56, 5.08, 9.51], [1.49, 4.36, 3.96], [4.76, 2.78, 0.28], [6.64, 9.89, 8.21], [5.58, 0.09, 3.64], [2.81, 7.31, 5.3], [5.45, 5.31, 2.04], [3.14, 2.03, 3.05], [5.15, 8.26, 5.75], [0.38, 0.92, 3.65], [1.4, 8.5, 3.04], [10.15, 4.58, 9.21], [9.37, 9.54, 1.6]], "B": [[3.23, 6.51, 2.47], [0.01, 1.99, 9.54], [1.47, 9.6, 0.57], [3.3, 6.61, 8.11], [1.5, 0.1, 8.76], [8.96, 5.61, 0.64], [5.48, 7.52, 8.3], [8.94, 9.76, 6.69], [6.13, 4.11, 6.87], [9.36, 3.57, 5.1], [10.36, 8.18, 5.42]], "Na": [[4.2, 8.43, 0.53], [0.12, 7.91, 8.6], [4.42, 4.63, 4.88], [7.92, 2.11, 7.88], [8.39, 2.53, 1.54]], "O": [[0.16, 9.19, 0.35], [6.04, 8.42, 7.34], [4.0, 2.67, 9.07], [6.3, 4.39, 3.3], [1.26, 8.51, 5.01], [1.7, 9.7, 7.73], [9.89, 8.78, 6.59], [5.92, 0.91, 7.65], [1.1, 4.41, 2.23], [10.26, 5.9, 0.12], [6.0, 1.62, 0.63], [8.62, 0.02, 5.54], [6.26, 9.62, 9.88], [3.37, 2.74, 1.39], [2.92, 7.48, 3.42], [5.98, 8.92, 4.35], [10.36, 5.49, 7.77], [4.02, 0.73, 3.62], [2.02, 3.75, 7.13], [0.2, 1.92, 0.47], [8.65, 5.66, 1.91], [0.33, 3.51, 5.11], [5.08, 3.33, 6.51], [2.13, 10.27, 9.97], [0.05, 9.76, 3.01], [2.68, 6.6, 1.2], [8.26, 5.03, 10.04], [1.22, 0.89, 5.23], [5.68, 7.0, 1.8], [3.85, 5.35, 2.83], [4.11, 7.69, 8.44], [6.24, 6.69, 8.98], [2.2, 9.3, 1.66], [8.31, 8.33, 2.33], [8.36, 10.01, 7.88], [4.46, 6.69, 5.61], [6.7, 1.28, 4.22], [2.76, 3.18, 4.4], [1.75, 5.72, 5.04], [1.45, 1.84, 2.64], [5.99, 9.77, 2.05], [1.47, 3.97, 9.97], [2.27, 6.8, 7.2], [3.53, 5.43, 8.69], [3.57, 9.03, 5.73], [3.15, 1.33, 6.69], [9.58, 2.94, 9.03], [8.79, 4.59, 4.4], [7.35, 6.67, 3.94], [9.22, 1.66, 3.54], [0.66, 1.2, 8.61], [8.56, 2.64, 5.75], [6.71, 4.94, 5.93], [0.37, 7.12, 2.52], [9.63, 7.28, 4.82], [8.22, 0.29, 0.97], [5.57, 4.4, 0.46], [6.62, 4.03, 8.14]], "Si": [[7.22, 5.13, 4.4], [6.63, 0.12, 0.74], [8.19, 1.36, 4.75]]}}, "density": {"method": "The volume that VASP's r²SCAN+rVV10 gave after the learned potential's quench.", "known_error": "It was 4% from the measured density (root mean square) in 45 oxide glasses and dense films.", "g_per_cm3": 2.7}, "thermal_conductivity": {"method": "Calculated by the harmonic theory of Allen and Feldman, in r²SCAN+rVV10 without spin, by our plane-wave PAW DFT code. That relaxed the cell's atoms again at its volume, to 0.003 eV/Å, and found its force constants by perturbation theory, at 500 eV and Γ. They were interpolated to 4×4×4 wavevectors, with the long-ranged forces of the Born charges. A mode's diffusivity sums its couplings to the others by the heat flux, and we gave that sum's delta function a Gaussian's standard deviation of 1.6 meV, which is four spacings of the lower half of the modes. The modes have Bose–Einstein statistics, and the structure is frozen at every temperature. Anharmonicity, the long free paths of sound waves, any electrons' heat and a film's interfaces are left out.", "known_error": "It usually reads low, and it failed its check on films. For about 55 bulk oxide glasses at room temperature, it gave a median 0.8 of the measured value, and 0.65 to 1.1 for eight in ten. About a quarter of those were measured as diffusivities, which we multiplied by our own heat capacities. For 19 oxide and nitride films the median was 0.8 too, but that range was 0.5 to 1.6, and it predicted the changes between one laboratory's films no better than assuming none. In–Zn and In–Ga–Zn oxides read 0.45 to 0.75, and no oxide of Hf or Zr could be checked. Other temperatures are nearly unchecked, and the cold values can be much lower still, as Si₃N₄'s was at 100 K.", "at_300_k_w_per_m_k": 0.993, "along_x_y_and_z_at_300_k_w_per_m_k": [0.991, 0.988, 0.999], "by_temperature_w_per_m_k": {"100 K": 0.442, "150 K": 0.65, "200 K": 0.801, "250 K": 0.911, "300 K": 0.993, "400 K": 1.1, "500 K": 1.16, "600 K": 1.21}}, "dielectric_response": {"method": "Perturbation theory in r²SCAN+rVV10 by our DFT code, on a shifted 2×2×2 mesh, with the ions' part from the harmonic modes at Γ. One soft mode can dominate that part in a cell.", "known_error": "These weren't themselves checked against measurements. In 356 oxide cells both constants were a median 2% above those of a method in VASP, whose static constant erred by about 25% against measured oxides. That one was 1.6 to 1.8 times too high for five of nine films with much La or Zr, and only 0.4 to 0.6 of the four highest measured constants, those of Nb₂O₅, SrTa₂O₆, LaLuO₃ and a bismuth borate.", "electronic_dielectric_constant": 2.52, "static_dielectric_constant": 6.4, "mean_born_charges_e": {"Al": 2.7, "B": 2.13, "Na": 1.11, "O": -1.69, "Si": 3.15}}, "run_times": ["r²SCAN+rVV10 relaxation, perturbation theory with a field and Allen–Feldman sums in our DFT code (99 atoms): 332 s on 16 vCPUs (AMD EPYC)."]}